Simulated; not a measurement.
{"formula": "BaTeF6", "space_group": "P2_1/c", "property": "relaxed structure and formation energy", "method": {"name": "r²SCAN", "program": "dft", "known_error": "On oxides and halides in our tests, it missed measured formation enthalpies by 0.07 eV per atom and volumes by 1% on average. Its competing phases and elements may have used any of our builds. Put on one zero, their energies agreed within 0.13 meV per atom in nine of ten, but about one magnetic run in fifty ended in another state."}, "notes": ["A learned potential took the relaxation's first steps, and DFT finished it. No distortion of lower symmetry was looked for, except any that an order of spins or orbitals brings, so the crystal may be unstable against one.", "The values with spin–orbit coupling rest on a further run, with no atom moved. All the others leave it out.", "The hull is built from a list of measured and predicted phases of these elements, in the same method. Most of those were relaxed by a learned potential and then loosely by DFT, which in a few left the potential's cell as it was.", "A label such as F1 counts that element's sites, in the structure's order.", "The formation energy is relative to bcc Ba, trigonal Te and F₂ molecules.", "The gap of a halide in r²SCAN is typically 25 to 35% too narrow, by our tests.", "With spin–orbit coupling a gap in r²SCAN is usually too narrow, so it needn't be nearer the real one than the gap without."], "caution": "Some of these results are doubtful; see the notes after them.", "structure": {"cell": {"a": 4.675, "b": 12.77, "c": 8.638, "beta": 101.3}, "sites": [["Ba", "4e", 0.1531, 0.0056, 0.2889], ["Te", "4e", 0.41, 0.7253, 0.5368], ["F", "4e", 0.1376, 0.6016, 0.4901], ["F", "4e", 0.2226, 0.1942, 0.4505], ["F", "4e", 0.213, 0.7047, 0.8348], ["F", "4e", 0.2947, 0.5518, 0.0855], ["F", "4e", 0.3557, 0.1179, 0.8259], ["F", "4e", 0.428, 0.1543, 0.1196]], "relaxed_in": "r²SCAN", "before_relaxation": {"source": "a guess, made by putting other elements into another crystal's structure, and relaxing or resizing it with learned potentials", "space_group": "P2_1/c", "cell": {"a": 4.689, "b": 12.757, "c": 8.593, "beta": 101.19}, "sites": [["Ba", "4e", 0.1531, 0.0048, 0.2886], ["Te", "4e", 0.414, 0.7261, 0.5355], ["F", "4e", 0.141, 0.6016, 0.4873], ["F", "4e", 0.2137, 0.1937, 0.4478], ["F", "4e", 0.2138, 0.7051, 0.83], ["F", "4e", 0.2957, 0.5556, 0.0846], ["F", "4e", 0.3546, 0.1165, 0.8271], ["F", "4e", 0.4203, 0.1559, 0.1229]]}}, "values": {"formation_energy_eV_per_atom": -3.023, "energy_above_hull_meV_per_atom": 0, "cohesive_energy_eV_per_atom": 4.22, "band_gap_eV": 5.72, "gap_is_direct": true, "least_direct_gap_eV": 5.72, "density_g_per_cm3": 4.98, "volume_Å3_per_atom": 15.8, "magnetic_order": "none", "formation_energy_with_spin_orbit_eV_per_atom": -3.013, "band_gap_with_spin_orbit_eV": 5.56, "least_direct_gap_with_spin_orbit_eV": 5.56, "dimensions_of_bonding": 3, "is_polar": false, "nearest_neighbours_Å": {"Te–F": 1.9, "Ba–F": 2.61}, "neighbours": {"Ba": "10 F at 2.61 to 3.10 Å", "Te": "5 F (1 at 1.90, 2 at 1.99 and 2 at 2.02 Å)", "F1 and F5": "1 Te at 1.99 to 2.02 Å and 2 Ba at 2.81 to 3.10 Å", "F2, F3 and F6": "1 Te at 1.90 to 2.02 Å and 1 Ba at 2.72 to 2.85 Å", "F4": "3 Ba (1 at 2.61, 1 at 2.62 and 1 at 2.66 Å)"}, "lowest_mixture_of_other_formulas": [{"formula": "BaTe2F10", "space_group": "C2/c", "share_of_atoms": 0.812, "formation_energy_eV_per_atom": -2.752, "structure_is_from": "the Materials Project"}, {"formula": "BaF2", "space_group": "Fm-3m", "share_of_atoms": 0.188, "formation_energy_eV_per_atom": -4.183, "structure_is_from": "the Materials Project"}], "energy_above_that_mixture_meV_per_atom": -3}, "measured": ["Measured on BaTeF6 (Fdd2): volume 16.11 Å³/atom (diffraction)."], "notes_on_the_results": {"notes": ["Through its 10 F, Ba shares edges with 5 Ba and 1 Te, and corners with 5 Te. Through its 5 F, Te shares an edge with 1 Ba, and corners with 5 Ba.", "Another structure of this formula, a measured one (COD 1521201) in space group Fdd2, lies 2 meV per atom above the crystal, which counts as a tie, and its volume is about 2% larger.", "The relaxed crystal is itself among the listed phases, one built by analogy with a form of PbTeF₆.", "No moments survive from a start with parallel spins.", "The band gap is direct, at the zone-boundary point k = (0.5, 0, 0). Here k is in the reciprocal axes of the conventional cell.", "Its band edges weren't searched for again with spin–orbit coupling, so its gap with that may be too wide."]}, "run_times": {"relaxation_and_ground_state": ["The learned potential PET-MAD, first guess at the structure, which DFT may not use (32 atoms): 14 s on 4 vCPUs (AMD EPYC).", "r²SCAN single point, 2 runs (32 atoms): 8 s (20 k-points, spin-polarised) and 15 s (84 k-points) on 16 vCPUs (AMD EPYC).", "r²SCAN single point (32 atoms, 20 k-points): 19 s on 4 vCPUs (AMD EPYC).", "r²SCAN relaxation (32 atoms, 20 k-points, 9 steps): 23 s on 16 vCPUs (AMD EPYC).", "r²SCAN single point with band energies, 3 runs (32 atoms, 20 k-points): from 17 s (bands at 40 k-points) to 29 s (bands at 67 k-points) on 16 vCPUs (AMD EPYC), summing to 64 s.", "r²SCAN+SOC single point with band energies (32 atoms, 20 k-points, bands at 10 k-points): 25 s on 16 vCPUs (AMD EPYC).", "Together these used 38 vCPU-minutes."]}}